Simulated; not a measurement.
{"formula": "Hf2MoO4(PO4)2", "space_group": "Pbcn", "property": "refractive index and optical absorption", "method": {"name": "r²SCAN by independent particles, moved to HSE06's gap, without excitons, local fields, phonons or spin–orbit coupling", "program": "dft", "known_error": "In our tests on 54 crystals with direct gaps over 1.2 eV, it missed the refractive index measured below the gap by 3% on average, while Abbe numbers were about a quarter too high, and absorption near the edge was often only half the measured."}, "notes": ["The onsets share the error of HSE06's gap. In our tests on 35 oxides of early transition metals to which it gave over 4 eV, HSE06's gap was always wider than the measured one, mostly an edge of absorption, by 1.0 eV on average.", "The remaining notes are on the crystal's structure and ground state.", "In a wide-gap oxide of Ti, V, Nb, Ta, Mo or W, the gap in r²SCAN is typically 0 to 15% below the measured edge of absorption, by our tests."], "values": {"refractive_index_at_long_wavelengths": 1.75, "electronic_permittivity": 3.08, "refractive_index_at_589_nm": 1.78, "refractive_index_at_589_nm_by_polarisation": {"along a": 1.77, "along b": 1.79, "along c": 1.79}, "birefringence_at_long_wavelengths": 0.016, "birefringence_at_589_nm": 0.02, "abbe_number": 35, "onset_of_direct_absorption_at_1_per_μm_eV": 4.91, "onset_above_band_gap_eV": 0.12, "onset_of_direct_absorption_at_10_per_μm_eV": 5.35, "direct_absorption_at_589_nm_per_μm": 0, "efficiency_of_an_ideal_solar_cell_0.5_μm_thick_by_direct_absorption_percent": 0.0}, "structure": {"cell": {"a": 12.316, "b": 9.174, "c": 9.339}, "sites": [["Hf", "8d", 0.13, 0.2263, 0.0479], ["Mo", "4c", 0, 0.5382, 0.25], ["P", "8d", 0.1439, 0.1163, 0.3945], ["O", "8d", 0.028, 0.1701, 0.4167], ["O", "8d", 0.0698, 0.3502, 0.8728], ["O", "8d", 0.0939, 0.4261, 0.1603], ["O", "8d", 0.1517, 0.0467, 0.9279], ["O", "8d", 0.1772, 0.1412, 0.2379], ["O", "8d", 0.2201, 0.1996, 0.4945]], "relaxed_in": "r²SCAN", "starting_structure": "a guess, made by putting other elements into another crystal's structure, and relaxing or resizing it with learned potentials"}, "ground_state": {"method": "r²SCAN", "program": "dft", "energy_above_hull_meV_per_atom": 0, "magnetic_order": "none"}, "notes_on_the_results": {"notes": ["Every transition is moved up by 1.09 eV, which makes the least direct gap 4.79 eV, as in HSE06. That is also its band gap.", "The transition across r²SCAN's least direct gap, at Γ, is forbidden or nearly so: its Kane energy 2|p|²/m is under 0.01 eV. The first transition at that point whose mean Kane energy is 1 eV or more lies 1.11 eV higher.", "Some polarisation reaches 1 per μm at 4.89 eV, and at 5.13 eV all of them do, a spread of 0.24 eV. By axis, it is first reached at 5.13 eV along a, 4.89 eV along b and 5.11 eV along c.", "Up to 12 eV, the mean ε₂, smoothed by 0.1 eV, has 5 peaks, of which the lowest in energy and the most prominent are 2.5 at 6.4 eV, 3.9 at 8.2 eV, 2.8 at 10.2 eV and 2.5 at 11.3 eV."]}, "run_times": {"this_property": ["HSE06 single point with band energies (68 atoms, 4 k-points, bands at 5 k-points): 1.9 min on 32 vCPUs (Intel Xeon).", "r²SCAN single point with independent-particle optics (68 atoms, 3×3×3 k-mesh, 573 bands, k·p interpolation between the k-points): 3.1 min on 16 vCPUs (Intel Xeon).", "r²SCAN single point with independent-particle optics (68 atoms, 3×3×3 k-mesh, 1 k-point for the optics, 181 empty bands): 54 s on 16 vCPUs (AMD EPYC).", "Together these used 2.1 vCPU-hours."]}}